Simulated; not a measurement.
{"formula": "C14H18O12S2Zn", "space_group": "P-1", "property": "phonon spectrum", "method": {"name": "harmonic phonons by finite displacements in r²SCAN+rVV10", "program": "Our DFT code for the forces and phonopy 4.13 for the interpolation, with our own scripts for the force constants and sums", "known_error": "In our tests of r²SCAN, 11 of 136 crystals with a measured structure had an imaginary mode, and in 7 crystals whose lowest mode was at 20i to 73i cm⁻¹, VASP's lay within 9 cm⁻¹ of it."}, "notes": ["The LO–TO splitting is from Born charges and ε∞ found by perturbation theory in our DFT code with r²SCAN.", "The optical frequencies at Γ are without the shift of the longitudinal modes.", "The zone's boundary is listed only where a wave doubles the cell.", "A negative frequency is an imaginary one.", "Wavevectors q are in the reciprocal axes of the conventional cell.", "The remaining notes are on the crystal's structure and ground state.", "The gap in r²SCAN+rVV10 is typically 20 to 30% too narrow, by our tests."], "caution": "Some of these results are doubtful; see the notes after them.", "values": {"has_imaginary_modes": null, "highest_frequency_cm-1": 3691, "optical_frequencies_at_gamma_cm-1": [53, 54, 59, 64, 87, 92, 108, 109, 114, 115, 126, 135, 136, 137, 143, 149, 169, 175, 175, 178, 184, 184, 194, 197, 208, 213, 225, 231, 232, 253, 286, 289, 306, 308, 314, 317, 336, 343, 395, 407, 421, 431, 442, 442, 465, 469, 478, 483, 516, 528, 540, 547, 554, 561, 597, 599, 638, 639, 667, 668, 706, 708, 710, 713, 773, 774, 784, 784, 815, 818, 825, 830, 842, 866, 873, 874, 888, 893, 939, 941, 986, 988, 1006, 1017, 1018, 1019, 1037, 1040, 1051, 1053, 1092, 1096, 1120, 1125, 1147, 1153, 1197, 1198, 1303, 1305, 1325, 1326, 1378, 1378, 1418, 1420, 1477, 1482, 1512, 1522, 1600, 1604, 1622, 1625, 1625, 1637, 1653, 1662, 1688, 1692, 2870, 2893, 3155, 3156, 3183, 3183, 3210, 3212, 3220, 3223, 3234, 3236, 3372, 3385, 3512, 3513, 3681, 3687], "highest_longitudinal_frequency_at_gamma_cm-1": 3691, "frequencies_at_zone_boundary_cm-1": {"q = (1/2, 1/2, 1/2)": [-15, 54, 58, 59, 68, 81, 85, 95, 102, 108, 108, 109, 118, 118, 124, 128, 128, 146, 153, 161, 163, 164, 175, 184, 185, 193, 203, 211, 222, 226, 234, 248, 257, 267, 296, 304, 304, 308, 321, 330, 338, 400, 402, 412, 414, 431, 437, 474, 482, 495, 496, 518, 522, 543, 547, 575, 592, 601, 604, 637, 638, 642, 644, 709, 710, 718, 718, 760, 769, 786, 787, 819, 821, 836, 836, 851, 854, 861, 868, 891, 896, 939, 946, 996, 996, 1008, 1011, 1021, 1031, 1040, 1047, 1057, 1058, 1094, 1095, 1124, 1128, 1150, 1153, 1182, 1197, 1306, 1309, 1320, 1329, 1381, 1382, 1416, 1418, 1477, 1481, 1516, 1517, 1603, 1603, 1625, 1626, 1634, 1654, 1655, 1662, 1688, 1694, 2869, 2877, 3155, 3156, 3183, 3183, 3212, 3216, 3220, 3223, 3234, 3236, 3373, 3375, 3522, 3531, 3681, 3688], "q = (0, 0, 1/2)": [19, 31, 34, 42, 72, 77, 83, 89, 97, 97, 102, 114, 119, 119, 135, 137, 139, 146, 147, 166, 171, 175, 180, 180, 185, 188, 195, 202, 210, 222, 236, 252, 256, 273, 287, 292, 299, 314, 339, 342, 349, 398, 406, 419, 434, 442, 442, 465, 469, 485, 487, 520, 523, 544, 544, 553, 563, 598, 600, 638, 639, 668, 671, 706, 709, 713, 713, 773, 778, 778, 794, 818, 818, 822, 831, 845, 864, 872, 877, 888, 893, 939, 952, 986, 988, 1006, 1017, 1019, 1025, 1036, 1041, 1052, 1053, 1093, 1096, 1120, 1126, 1147, 1153, 1197, 1198, 1303, 1308, 1325, 1333, 1378, 1379, 1418, 1420, 1478, 1482, 1512, 1522, 1601, 1604, 1624, 1626, 1626, 1637, 1651, 1666, 1685, 1698, 2891, 2900, 3155, 3156, 3183, 3183, 3210, 3212, 3220, 3223, 3234, 3236, 3389, 3390, 3513, 3514, 3681, 3688], "q = (1/2, 1/2, 0)": [26, 57, 61, 65, 73, 83, 83, 94, 100, 106, 110, 114, 116, 117, 124, 128, 134, 136, 149, 157, 166, 169, 178, 181, 185, 194, 196, 214, 215, 228, 234, 245, 264, 272, 291, 293, 302, 309, 312, 339, 348, 402, 402, 413, 418, 426, 433, 478, 487, 487, 489, 520, 523, 544, 549, 575, 595, 601, 604, 636, 638, 640, 644, 708, 710, 717, 719, 761, 768, 786, 788, 820, 820, 833, 837, 851, 854, 862, 867, 891, 895, 941, 944, 996, 996, 1009, 1012, 1021, 1032, 1040, 1047, 1056, 1060, 1094, 1095, 1124, 1127, 1151, 1154, 1183, 1197, 1306, 1309, 1320, 1329, 1381, 1382, 1416, 1418, 1478, 1481, 1516, 1517, 1603, 1603, 1625, 1625, 1635, 1653, 1656, 1661, 1691, 1692, 2871, 2874, 3155, 3156, 3183, 3183, 3212, 3216, 3220, 3223, 3234, 3236, 3374, 3374, 3522, 3532, 3681, 3688], "q = (0, 1/2, 0)": [32, 42, 54, 64, 70, 75, 77, 98, 99, 104, 104, 116, 116, 122, 126, 126, 133, 144, 153, 156, 171, 171, 178, 182, 188, 190, 200, 208, 209, 222, 233, 250, 259, 280, 285, 298, 300, 322, 324, 331, 348, 401, 404, 426, 427, 440, 444, 463, 472, 478, 481, 516, 525, 544, 545, 557, 561, 598, 606, 637, 640, 664, 677, 707, 709, 714, 716, 773, 777, 782, 788, 819, 820, 827, 829, 849, 866, 876, 876, 888, 892, 939, 947, 986, 987, 1002, 1013, 1016, 1021, 1035, 1042, 1055, 1059, 1093, 1095, 1121, 1124, 1148, 1154, 1187, 1207, 1300, 1313, 1319, 1332, 1376, 1380, 1418, 1420, 1476, 1482, 1515, 1519, 1601, 1603, 1622, 1624, 1626, 1637, 1652, 1664, 1685, 1698, 2876, 2883, 3155, 3156, 3183, 3183, 3220, 3221, 3223, 3234, 3236, 3240, 3375, 3377, 3514, 3514, 3681, 3691], "q = (0, 1/2, 1/2)": [37, 63, 67, 73, 73, 73, 77, 95, 100, 103, 104, 116, 117, 120, 124, 133, 139, 141, 152, 157, 160, 176, 178, 182, 190, 193, 200, 201, 205, 227, 231, 235, 261, 271, 279, 292, 305, 325, 326, 344, 351, 392, 406, 423, 432, 440, 443, 465, 471, 478, 488, 518, 520, 540, 547, 551, 563, 596, 608, 637, 640, 665, 674, 709, 709, 713, 716, 775, 775, 783, 788, 819, 820, 828, 830, 849, 865, 872, 880, 888, 892, 938, 950, 986, 987, 1003, 1014, 1016, 1021, 1035, 1042, 1057, 1058, 1093, 1095, 1121, 1124, 1148, 1154, 1187, 1207, 1300, 1314, 1319, 1333, 1376, 1380, 1418, 1420, 1476, 1482, 1515, 1519, 1601, 1603, 1621, 1625, 1626, 1637, 1652, 1662, 1690, 1696, 2874, 2887, 3155, 3156, 3183, 3183, 3220, 3221, 3223, 3234, 3234, 3236, 3377, 3381, 3513, 3514, 3681, 3691], "q = (1/2, 0, 1/2)": [41, 42, 50, 60, 67, 77, 81, 82, 102, 106, 111, 115, 116, 120, 124, 126, 131, 147, 156, 162, 164, 169, 170, 172, 184, 187, 208, 211, 213, 227, 244, 244, 261, 286, 293, 299, 304, 307, 314, 334, 338, 400, 401, 411, 416, 430, 435, 478, 478, 492, 498, 515, 526, 544, 546, 576, 591, 603, 604, 633, 636, 643, 643, 708, 710, 716, 718, 763, 771, 784, 790, 820, 820, 836, 836, 854, 855, 864, 868, 893, 894, 938, 945, 995, 998, 1008, 1011, 1021, 1034, 1040, 1049, 1050, 1062, 1093, 1097, 1125, 1129, 1149, 1154, 1190, 1191, 1306, 1310, 1321, 1328, 1381, 1382, 1416, 1418, 1480, 1480, 1511, 1521, 1602, 1604, 1625, 1626, 1634, 1651, 1658, 1661, 1689, 1694, 2872, 2878, 3155, 3156, 3183, 3184, 3206, 3207, 3220, 3223, 3234, 3236, 3371, 3377, 3523, 3530, 3680, 3689], "q = (1/2, 0, 0)": [46, 50, 60, 65, 73, 75, 84, 88, 89, 102, 106, 110, 112, 122, 124, 129, 142, 150, 150, 155, 164, 171, 177, 178, 183, 196, 196, 203, 223, 231, 235, 249, 251, 269, 295, 295, 303, 313, 329, 332, 342, 402, 403, 415, 416, 423, 432, 482, 482, 488, 489, 515, 530, 546, 547, 575, 592, 604, 604, 632, 635, 643, 643, 708, 710, 717, 719, 764, 770, 784, 791, 820, 821, 834, 835, 851, 860, 863, 867, 893, 894, 940, 941, 995, 998, 1008, 1011, 1022, 1034, 1037, 1049, 1051, 1062, 1092, 1098, 1124, 1130, 1149, 1154, 1191, 1191, 1306, 1310, 1321, 1328, 1381, 1382, 1416, 1418, 1480, 1480, 1511, 1521, 1602, 1604, 1625, 1626, 1633, 1651, 1657, 1661, 1691, 1692, 2870, 2877, 3155, 3156, 3183, 3183, 3206, 3208, 3220, 3223, 3234, 3237, 3374, 3375, 3522, 3532, 3681, 3689]}, "dispersion_cm-1": {"(ζ, 0, 0)": {"ζ = 0": [0, 0, 0, 53, 54, 59, 64, 87, 92, 109, 109, 114, 115, 126, 136, 136, 137, "…", 3385, 3513, 3521, 3681, 3689], "ζ = 1/4*": [22, 41, 50, 58, 65, 76, 88, 91, 97, 102, 106, 113, 115, 126, 130, "…", 3379, 3517, 3527, 3681, 3689], "ζ = 1/2": [46, 50, 60, 65, 73, 75, 84, 88, 89, 102, 106, 110, 112, 122, 124, "…", 3375, 3522, 3532, 3681, 3689]}, "(0, ζ, 0)": {"ζ = 0": [0, 0, 0, 53, 54, 59, 64, 87, 92, 109, 109, 114, 116, 126, 136, 137, 137, 143, "…", 3385, 3513, 3513, 3681, 3690], "ζ = 1/4*": [22, 27, 48, 53, 62, 68, 71, 84, 94, 107, 110, 113, 118, 125, 131, "…", 3382, 3513, 3514, 3681, 3691], "ζ = 1/2": [32, 42, 54, 64, 70, 75, 77, 98, 99, 104, 104, 115, 116, 122, 126, "…", 3377, 3514, 3514, 3681, 3691]}, "(0, 0, ζ)": {"ζ = 0": [0, 0, 0, 53, 54, 59, 64, 87, 92, 109, 109, 114, 115, 126, 136, 137, 140, "…", 3394, 3513, 3513, 3681, 3688], "ζ = 1/4*": [10, 19, 41, 50, 52, 66, 78, 86, 94, 99, 107, 115, 116, 128, 131, "…", 3392, 3513, 3514, 3681, 3688], "ζ = 1/2": [19, 31, 34, 42, 72, 77, 83, 89, 97, 97, 102, 114, 119, 119, 135, "…", 3390, 3513, 3514, 3681, 3688]}}, "density_of_states": {"bin_width_cm-1": 200, "percent_of_modes": [19, 11, 12, 9, 10, 11, 5, 4, 7, 0, 0, 0, 0, 0, 1, 3, 6, 1, 1], "percent_imaginary": "<0.1"}, "mean_frequency_cm-1": null, "zero_point_energy_meV_per_atom": null, "vibrational_entropy_J_per_K_mol_atoms": null, "isochoric_heat_capacity_J_per_K_mol_atoms": null}, "structure": {"cell": {"a": 5.356, "b": 6.85, "c": 11.995, "alpha": 90.8, "beta": 95.89, "gamma": 101.68}, "sites": [["Zn", "1a", 0, 0, 0], ["H", "2i", 0.0357, 0.6597, 0.9028], ["H", "2i", 0.0954, 0.0227, 0.676], ["H", "2i", 0.0988, 0.6086, 0.4556], ["H", "2i", 0.1062, 0.7087, 0.2578], ["H", "2i", 0.1036, 0.133, 0.478], ["H", "2i", 0.1682, 0.2636, 0.18], ["H", "2i", 0.3015, 0.3962, 0.8868], ["H", "2i", 0.3098, 0.5836, 0.7393], ["H", "2i", 0.4776, 0.6091, 0.9079], ["C", "2i", 0.2705, 0.1048, 0.6466], ["C", "2i", 0.2751, 0.689, 0.4275], ["C", "2i", 0.2779, 0.7441, 0.3166], ["C", "2i", 0.2745, 0.1629, 0.5368], ["C", "2i", 0.4925, 0.3025, 0.3772], ["C", "2i", 0.4984, 0.7386, 0.5017], ["C", "2i", 0.4958, 0.1514, 0.7191], ["O", "2i", 0.1035, 0.2669, 0.1004], ["O", "2i", 0.2495, 0.8496, 0.0862], ["O", "2i", 0.2882, 0.6069, 0.6561], ["O", "2i", 0.2837, 0.1481, 0.9024], ["O", "2i", 0.2936, 0.2506, 0.314], ["O", "2i", 0.3125, 0.5397, 0.8717], ["S", "2i", 0.4889, 0.0512, 0.8567]], "relaxed_in": "r²SCAN+rVV10", "starting_structure": "a measured one from the Crystallography Open Database"}, "ground_state": {"method": "r²SCAN+rVV10", "program": "our DFT code", "energy_above_hull_meV_per_atom": 162, "magnetic_order": "none"}, "notes_on_the_results": {"notes": ["The force constants are from frozen waves at 8 distinct wavevectors, on a superlattice that is at least 10 Å across. One more wave was calculated, where the interpolation was imaginary.", "It isn't settled whether any mode is imaginary. The lowest calculated mode is 15i cm⁻¹ at q = (1/2, 1/2, 1/2). That mode's stiffness is within the calculation's noise of zero. It has 68% of its kinetic energy on O, 11% on S, 10% on H and 10% on C. H moves furthest.", "The sums over the modes don't count as values, since they need every mode to be real, which is in doubt. With every imaginary mode taken as a real one of the same size, the sums over the zone give a mean frequency of 1040 cm⁻¹, a zero-point energy of 193.4 meV per atom, and at 298 K an entropy of 11.6 and a heat capacity of 10.9 J/(K·mol of atoms). The lowest gap in the spectrum runs from 351 to 392 cm⁻¹.", "The dispersion's lines are in the reciprocal axes of the conventional cell, and run from Γ up to the wave that doubles the primitive cell. A point with * is interpolated, which is least sure for the lowest branches, and can make a real mode imaginary. At ζ = 0 the longitudinal modes have their shift for that direction. Here the interpolation may well make the lowest modes too soft. Only the lowest and the highest modes are listed, and … stands for the rest.", "The remaining notes are on the crystal's structure and ground state.", "Its volume ends 5% smaller than in the measured structure from which it began. The calculation leaves out thermal and zero-point expansion."]}, "run_times": {"this_property": ["Our DFT code, r²SCAN+rVV10 single point, 721 runs: from 8 s (47 atoms, 48 k-points) to 1.9 min (235 atoms, 8 k-points) on 16 vCPUs, summing to 4.8 h.", "Our DFT code, r²SCAN DFPT permittivity and Born charges with their ground state (47 atoms, 40 k-points, further k-points of its own for the field's response): 48 s on 16 vCPUs (Intel Xeon).", "phonopy, phonon spectrum and thermal properties from given force constants (47 atoms): 29 s on 4 vCPUs (AMD EPYC).", "phonopy, phonon density of states from given force constants (47 atoms): 8 s on 4 vCPUs (AMD EPYC).", "phonopy, phonon dispersion from given force constants (47 atoms): 2 s on 4 vCPUs (AMD EPYC).", "Together these used 78 vCPU-hours."]}}